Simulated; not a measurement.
{"formula": "C14H20Co3N22O10", "space_group": "P-1", "property": "Bader charges", "method": {"name": "r²SCAN+rVV10, with Bader's analysis of the density", "program": "our DFT code", "known_error": "In our tests on over 100 crystals, our DFT code's and VASP's mean charges of an element differed by 0.01 e in the median, and by about 0.3 e at most, in perchlorates, where our DFT code's match a calculation with all the electrons."}, "notes": ["Sites are numbered by element in the order of the structure's list, and are given only where an element's atoms differ by 0.05 e or more.", "A Bader charge is not an oxidation state: in a salt it's usually smaller, and in an alloy it also counts how the atoms share the space.", "Our own script averages the atoms' charges, and gives any maximum of the density on a bond between two like atoms of a non-metal or metalloid to those atoms.", "The remaining notes are on the crystal's structure and ground state.", "r²SCAN makes azides too stable beside N₂. So an azide can seem stable though the real one would release energy by giving off N₂.", "Without a U, the gap in r²SCAN+rVV10 of a compound with moments on an open d shell can be several times too narrow.", "r²SCAN+rVV10 can choose the wrong magnetic order, or give one to a crystal that really has none."], "caution": "The crystal's structure or ground state is in some doubt; see the notes after the results.", "values": {"mean_charges_e": {"Co": 1.4, "C": 0.98, "O": -1.25, "N": -0.4, "H": 0.17}, "charges_of_unlike_sites_e": {"C1": 1.79, "C2": 0.33, "C3": 1.08, "C4": 1.09, "C5": 1.79, "C6": 0.47, "C7": 0.31, "O1": -1.27, "O2": -1.26, "O3": -1.27, "O4": -1.2, "O5": -1.27, "N1": -0.89, "N2": -0.8, "N3": -0.78, "N4": -0.09, "N5": -0.08, "N6": -0.15, "N7": -0.43, "N8": -0.04, "N9": -0.87, "N10": -0.2, "N11": -0.06, "H1": 0.09, "H2": 0.14, "H3": 0.23, "H4": 0.25, "H5": 0.05, "H6": 0.11, "H7": 0.64, "H8": 0.02, "H9": 0.13, "H10": 0.04}, "mean_basin_volumes_Å3": {"Co": 9.1, "C": 7.6, "O": 16.2, "N": 12.5, "H": 5.7}}, "structure": {"cell": {"a": 8.593, "b": 8.887, "c": 11.675, "alpha": 103.5, "beta": 99.23, "gamma": 116.98}, "sites": [["Co", "1a", 0, 0, 0], ["Co", "2i", 0.1167, 0.8846, 0.2449], ["C", "2i", 0.0474, 0.8763, 0.7516], ["C", "2i", 0.0615, 0.7243, 0.6695], ["C", "2i", 0.1224, 0.8127, 0.4854], ["C", "2i", 0.2354, 0.4893, 0.9415], ["C", "2i", 0.4218, 0.8124, 0.221], ["C", "2i", 0.4306, 0.2697, 0.4288], ["C", "2i", 0.4938, 0.7166, 0.1373], ["O", "2i", -0.0025, 0.0332, 0.2985], ["O", "2i", 0.0829, 0.8919, 0.8635], ["O", "2i", 0.2513, 0.7429, 0.1984], ["O", "2i", 0.3562, 0.08, 0.3957], ["O", "2i", 0.4548, 0.0431, 0.6962], ["N", "2i", 0.0208, 0.7074, 0.5404], ["N", "2i", 0.0247, 0.7525, 0.3684], ["N", "2i", 0.119, 0.3145, 0.9056], ["N", "2i", 0.14, 0.3902, 0.6465], ["N", "2i", 0.1435, 0.4184, 0.5433], ["N", "2i", 0.1648, 0.2621, -0.0012], ["N", "2i", 0.2101, 0.0248, 0.1294], ["N", "2i", 0.303, 0.3957, 0.0886], ["N", "2i", 0.3503, 0.5394, 0.0532], ["N", "2i", 0.3637, 0.0926, 0.1227], ["N", "2i", 0.4897, 0.842, 0.8842], ["H", "2i", 0.0367, 0.4028, 0.324], ["H", "2i", 0.1996, 0.7487, 0.7032], ["H", "2i", 0.2437, 0.5779, 0.8904], ["H", "2i", 0.2585, 0.9279, 0.5306], ["H", "2i", 0.3258, 0.2981, 0.4499], ["H", "2i", 0.4027, 0.2971, 0.8063], ["H", "2i", 0.4464, 0.048, 0.3706], ["H", "2i", 0.4488, 0.6586, 0.4892], ["H", "2i", 0.4442, 0.2009, 0.9169], ["H", "2i", 0.47, 0.3167, 0.3537]], "relaxed_in": "r²SCAN+rVV10", "starting_structure": "a measured one from the Crystallography Open Database"}, "ground_state": {"method": "r²SCAN+rVV10", "program": "our DFT code", "energy_above_hull_meV_per_atom": 296, "magnetic_order": "ferromagnetic", "kind_of_order_is_decided_in_this_method": false}, "notes_on_the_results": {"notes": ["The basins leave out 7% of the cell, where the density is under 0.001 electrons per bohr³.", "The remaining notes are on the crystal's structure and ground state.", "The magnetic order is undecided, since the lowest states are too close to rank with confidence."]}, "run_times": {"this_property": ["Our DFT code, r²SCAN+rVV10 single point with Bader charges (69 atoms, 64 k-points, spin-polarised): 3.0 min on 16 vCPUs (AMD EPYC)."]}}